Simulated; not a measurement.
{"formula": "KAl2O2(PO4)", "space_group": "C2/c", "property": "band gap", "method": {"name": "HSE06, without phonons or spin–orbit coupling, but for the values that name the coupling", "program": "dft"}, "notes": ["Coordinates of k are in the reciprocal axes of the conventional cell."], "structure": {"cell": {"a": 8.302, "b": 11.171, "c": 5.852, "beta": 112.33}, "sites": [["K", "4e", 0, 0.1003, 0.25], ["Al", "8f", 0.1238, 0.4231, 0.1424], ["P", "4e", 0, 0.7966, 0.25], ["O", "8f", 0.0668, 0.2786, 0.9852], ["O", "8f", 0.1258, 0.455, 0.4472], ["O", "8f", 0.1428, 0.1186, 0.7385]], "relaxed_in": "r²SCAN", "starting_structure": "a calculated one from the Alexandria database"}, "values": {"band_gap_eV": 6.51, "gap_type": "indirect", "valence_top_at": "zone-boundary point k = (0, 1, 0)", "conduction_bottom_at": "Γ", "least_direct_gap_eV": 6.59, "least_direct_gap_at": "Γ", "band_gap_with_spin_orbit_eV": 6.51}, "ground_state": {"method": "r²SCAN", "program": "dft", "energy_above_hull_meV_per_atom": 52, "band_gap_eV": 5.37, "magnetic_order": "none"}, "notes_on_the_results": {"notes": ["Spin–orbit coupling doesn't change the gap in r²SCAN on this structure, and so is taken not to change HSE06's."], "on_the_method": {"known_error": "In our tests on 19 crystals other than halides to which it gave over 6 eV, HSE06 missed the measured gap, mostly an edge of absorption, by 0.65 eV on average, and was usually too narrow."}}, "run_times": {"this_property": ["HSE06 single point with band energies (20 atoms, 24 k-points, bands at 4 k-points): 17 s on 16 vCPUs (Intel Xeon).", "r²SCAN+SOC single point with band energies (20 atoms, 36 k-points, with a search for the band edges over many further k-points): 16 s on 16 vCPUs (Intel Xeon).", "Together these used 8.8 vCPU-minutes.", "Of these, the runs added for a study of the band edges with spin–orbit coupling (methods run: r²SCAN+SOC) used 4.3 vCPU-minutes.", "A calculation may also rest on runs that weren't added for it."]}}